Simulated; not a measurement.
{"what": "The least recoil energy that knocks HfBr off a surface, as in sputtering and in the ion step of plasma atomic layer etching", "surface": "bare amorphous HfO₂, then modified (added HBr: 6 in the cell, or 5.0 per nm²)", "kick": "It's given to the group HfBr, led by its Hf, with ligands that it shared with its neighbours, along the outward normal. All its atoms get the same velocity, whereas a real collision usually hits one. Of a recoil of the Hf alone, only 69% would be the motion of the group as a whole, so its threshold could be quite different.", "series": "Other records change the material, its ending, the modifier, its coverage, the kicked atoms or the angle.", "method": "Born–Oppenheimer molecular dynamics in plane-wave PAW DFT, with r²SCAN in VASP, a cutoff of 400 eV and no dipole correction. It has Γ alone, Gaussian smearing of 0.08 eV, whose free energy it follows, and the PAW files Br, H, Hf_pv and O.", "search": "The kicked atoms are given one common velocity, and the rest start still, at 0 K. Velocity Verlet moves them on VASP's forces, with no thermostat and a time step that keeps each move under about 0.1 Å. As bonds stretch, the electrons are solved again from spin-polarised starts, and a lower state is taken. A trial near the threshold then goes back to about where that state became the lower. The energy that it still gains is added to the outward motion of the kicked atoms and their ligands. A trial ends once the leading atom has turned back, or has come clear, with whatever it carries, by 2.5 Å more than the covalent radii's sum and at least 4 Å, or by 0.8 Å less once it's over the whole slab and pulled by under 0.2 eV/Å. One that does neither in 1.6 ps or 700 steps, or that nears the slab's next image, counts as not leaving. One that is clear counts as leaving if it has energy to spare. That is its kinetic energy along the normal, less the binding that remains and the numerical drift of the total energy, of which a hot molecule, or one with atoms that weren't kicked, is charged only its rise's share. The binding comes from the slab and the fragment calculated apart, each neutral and as it stands. Kicks are tried until one that takes it off and one that doesn't lie within 6%. That assumes that a stronger kick never does less, which can fail where the atom runs into others or can take them with it. Where that seemed likely, a weaker kick was tried too.", "limits": "This is one site and one direction, and counts only the first flight. What leaves is taken to be neutral, and the electrons stay in their lowest state that was found. Their total spin is free to change, which a real flight may be too quick for, and would then cost more. There are no vibrations, which would spread the threshold, and no spin–orbit coupling, which would lower it for a heavy open-shell atom. It isn't the ion energy at which sputtering begins, since an ion passes on only part of its energy, and that has to be turned outwards.", "check_against_measurements": "Three thresholds in r²SCAN were checked against electron-beam damage. A threshold's largest part is the energy to free an atom, which was checked by 24 elements' cohesive energies, without zero-point or spin–orbit terms. In r²SCAN those are a mean of 0.36 eV (6%) off, and the differences between elements 0.51 eV (25%), of which 94% have the right sign. The three thresholds meet the marks that were set beforehand, and those differences miss theirs, of 20%. Neither check has a surface of this sort, so it's unchecked.", "slab": "Hf₂₈Br₆H₁₂O₅₉, over 119 Å². The slab was cut from a glass that the learned potential PET-MAD-S 1.6 quenched from the melt, and that r²SCAN+rVV10 relaxed to zero stress. Its lower part is held, and carries three split water molecules. That potential placed the water, and annealed the slab, and r²SCAN+rVV10 then chose among several forms. Of the surface before its modification: This is one patch of 1.2 nm² of one glass, whose sites differ from each other and from other patches'. The modified layer is the lowest, in r²SCAN+rVV10 in our DFT code, of those that learned potentials proposed after 9,713 trial structures. A plasma leaves a layer that is less ordered, and often thicker. Its lattice is r²SCAN+rVV10's, from our DFT code. Its free atoms were relaxed in r²SCAN in VASP, to a largest force of 0.03 eV/Å.", "threshold_in_r²SCAN": {"eV": 20.5, "between_eV": [20.34, 21.46], "found": "where the spare energy vanishes, by interpolation", "the_Hf_leaves_just_above_it_as": "HfBr₂O(OH)"}, "doubts": ["Some of these results are doubtful; see the notes after them."], "the_kicked_atoms": {"about": "In r²SCAN, before the kick. Bonds are judged by distance, up to 1.25 times the covalent radii's sum, but none is counted between a compound's cations, and only one for an H on a non-metal. Bader's charges scatter by about 0.1 e between like atoms.", "kicked_mass_Da": 258.4, "depth_of_the_Hf_under_the_highest_atom_Å": 3.09, "bonds_to_the_rest_Å": {"Hf–O": [1.93, 2.0, 2.04, 2.2], "Hf–Br": [2.74], "Br–Hf": [2.79]}, "bonds_within_the_group_Å": {"Hf–Br": [2.65]}, "Bader_charges_e": {"the_kicked_Hf": 2.51, "the_whole_group": 1.87, "mean_of_the_atoms_that_hold_it": {"Br": -0.65, "Hf": 2.5, "O": -1.32}}, "the_slab's_gap_on_these_k_points_eV": 3.88}, "frozen_removal_energy": {"about": "The energy to take the kicked atoms far away with every atom frozen, theirs and the slab's, as single points on the r²SCAN structure. The slab and the free atoms are each neutral, and each the lowest that a few starting spins led to. The other methods start from r²SCAN's electronic states, and only rVV10 has long-range dispersion. Nothing relaxes, so it's more than a desorption energy.", "eV": {"r²SCAN": 20.09, "r²SCAN+rVV10": 20.54, "PBEsol": 19.86, "RPBE": 17.43, "HSE06": 20.16}, "the_methods": "agree that it costs energy", "spread_eV": 3.1, "spread_%_of_r²SCAN's": 15.4, "moments_in_r²SCAN_μB": {"free HfBr": 1, "the slab that is left": 3.0}}, "trials_in_r²SCAN": [{"kick_eV": 17.29, "outcome": "the Hf turned back", "after_fs": 322, "steps_calculated": 241, "highest_rise_of_the_group's_centre_Å": 4.24, "drift_of_the_total_energy_%_of_the_kick": 4.3}, {"kick_eV": 20.34, "outcome": "HfBr₂O(OH) comes clear, but would fall back", "after_fs": 428, "steps_calculated": 317, "highest_rise_of_the_group's_centre_Å": 6.85, "binding_that_remains_eV": 1.33, "spare_eV": -0.11, "gained_by_changes_of_spin_state_eV": 0.04, "drift_of_the_total_energy_%_of_the_kick": 4.7}, {"kick_eV": 21.46, "outcome": "HfBr₂O(OH) leaves", "after_fs": 369, "steps_calculated": 267, "highest_rise_of_the_group's_centre_Å": 7.03, "binding_that_remains_eV": 1.58, "spare_eV": 0.76, "drift_of_the_total_energy_%_of_the_kick": 4.5}, {"kick_eV": 22.72, "outcome": "HfBr₂O(OH) leaves", "after_fs": 360, "steps_calculated": 259, "highest_rise_of_the_group's_centre_Å": 7.53, "kinetic_energy_along_the_normal_eV": 3.79, "spare_eV": 2.05, "gained_by_changes_of_spin_state_eV": 0.02, "drift_of_the_total_energy_%_of_the_kick": 4.0}, {"kick_eV": 25.03, "outcome": "HfBr₂O(OH) leaves", "after_fs": 314, "steps_calculated": 230, "highest_rise_of_the_group's_centre_Å": 7.53, "kinetic_energy_along_the_normal_eV": 5.8, "binding_that_remains_eV": 1.62, "spare_eV": 3.85, "gained_by_changes_of_spin_state_eV": 0.01, "drift_of_the_total_energy_%_of_the_kick": 3.6}, {"kick_eV": 28.42, "outcome": "HfBrO(OH) leaves", "after_fs": 377, "steps_calculated": 267, "highest_rise_of_the_group's_centre_Å": 9.98, "kinetic_energy_along_the_normal_eV": 6.53, "binding_that_remains_eV": 0.47, "spare_eV": 5.62, "gained_by_changes_of_spin_state_eV": 0.01, "drift_of_the_total_energy_%_of_the_kick": 3.8}], "the_slowest_flight_that_left": {"about": "In r²SCAN, after the kick of 21.46 eV. The rise, the kinetic energy and the pull are along the normal, for the centre of mass of the kicked atoms with any ligands that hung on them, less any that have broken away. Their moment is that within the PAW spheres, which hold only part of it.", "columns": ["fs", "rise_Å", "kinetic_energy_eV", "the_cell's_potential_energy_eV", "pull_back_eV_per_Å", "moment_μB"], "rows": [[13.3, 0.52, 19.23, 1.99, 6.9, 0.0], [26.8, 1.01, 15.51, 4.77, 7.95, 0.0], [43.3, 1.53, 11.54, 6.87, 7.01, 0.0], [61.3, 2.02, 9.18, 8.44, 0.93, 0.0], [80.8, 2.53, 8.38, 9.21, 3.01, 0.0], [101.8, 3.03, 7.23, 9.52, 1.32, 0.0], [122.8, 3.5, 6.03, 10.43, 4.34, 0.0], [148.3, 4.0, 4.66, 11.81, 0.58, 0.0], [177.42, 4.5, 3.19, 11.79, 2.29, 0.0], [212.01, 5.02, 2.56, 13.62, 2.17, 0.0], [247.16, 5.5, 2.77, 14.0, 0.37, 0.0], [283.5, 6.01, 2.54, 13.5, 0.98, 0.0], [323.64, 6.52, 1.86, 14.65, 0.5, 0.0], [367.14, 7.02, 1.48, 15.22, -0.27, 0.0]], "hardest_pull_eV_per_Å": 7.95, "at_a_rise_of_Å": 1.01, "as_HfBr₂O(OH)_comes_clear": {"angle_from_the_normal_deg": 10, "kinetic_energy_of_its_sideways_motion_eV": 0.08, "kinetic_energy_of_its_rotation_and_vibration_eV": 1.01, "kinetic_energy_of_the_slab_eV": 3.57, "largest_move_of_an_atom_of_the_slab_Å": 1.52}}, "tests_of_the_method": {"The frozen removal energy in r²SCAN on a shifted 2×2 mesh": {"eV": 20.09, "difference_eV": 0.01, "difference_%": 0.0}}, "structure": {"about": "In Å, with atoms counted from 0.", "cell": [[11.045, 0.0, 0.0], [-0.301, 10.819, 0.0], [0.0, 0.0, 27.2]], "symbols": ["O", "O", "O", "Hf", "Hf", "O", "O", "O", "Hf", "O", "Hf", "Hf", "O", "O", "O", "O", "O", "Hf", "O", "Hf", "Hf", "O", "O", "O", "O", "O", "O", "Hf", "O", "O", "Hf", "O", "Hf", "Hf", "O", "Hf", "O", "O", "O", "Hf", "O", "H", "H", "O", "H", "H", "O", "H", "H", "O", "Hf", "O", "O", "O", "O", "O", "Hf", "Hf", "O", "O", "Hf", "O", "O", "Hf", "O", "O", "O", "O", "Hf", "O", "Hf", "O", "Hf", "O", "O", "O", "O", "Hf", "O", "Hf", "O", "Hf", "Hf", "O", "O", "O", "O", "Hf", "O", "O", "O", "O", "Hf", "H", "Br", "Br", "H", "H", "H", "H", "Br", "Br", "Br", "Br", "H"], "positions": [[4.261, 1.958, 4.916], [9.528, 8.735, 4.066], [10.165, 4.413, 4.75], [1.026, 4.792, 4.981], [-0.088, 9.996, 4.558], [4.146, 7.474, 2.655], [6.901, 8.256, 4.61], [1.971, 3.436, 3.627], [3.057, 7.979, 4.209], [5.046, 4.194, 6.951], [2.333, 1.742, 4.914], [5.618, 2.347, 6.356], [9.872, 0.572, 5.287], [7.57, 2.533, 5.751], [1.544, 9.102, 3.87], [0.983, 5.385, 6.872], [2.018, 6.307, 4.3], [8.725, 8.243, 5.782], [9.403, 6.454, 6.39], [8.717, 4.309, 6.109], [5.617, 9.168, 6.042], [10.53, 9.066, 6.431], [4.279, 2.08, 8.061], [5.564, 0.263, 6.567], [1.72, 0.124, 5.932], [3.958, 7.954, 6.117], [6.887, 7.56, 6.973], [8.797, 1.012, 6.78], [7.66, 9.826, 6.836], [9.74, 2.813, 7.216], [-0.152, 6.857, 7.828], [7.726, 4.499, 7.956], [0.732, 10.249, 7.7], [0.517, 3.438, 7.92], [1.548, 3.061, 6.13], [6.206, 5.764, 7.69], [1.466, 8.172, 7.661], [6.846, 1.814, 8.203], [5.192, 9.052, 8.168], [3.387, 7.977, 8.179], [6.962, 5.309, 5.578], [6.879, 6.044, 4.958], [6.892, 8.544, 3.691], [1.034, 0.885, 3.479], [0.503, 1.544, 3.021], [2.618, 3.776, 3.006], [4.565, 9.685, 4.312], [4.377, 10.627, 4.22], [3.936, 6.808, 2.0], [4.166, 6.136, 8.36], [4.038, 3.976, 8.702], [9.354, 8.117, 8.69], [9.976, 0.176, 8.224], [10.332, 5.075, 8.646], [5.703, 4.231, 9.619], [2.825, 10.197, 8.549], [5.192, 0.322, 8.63], [7.322, 8.679, 8.749], [1.001, 1.471, 8.307], [3.892, 3.01, 11.614], [7.427, 3.178, 9.606], [-0.041, 3.12, 10.033], [0.345, 7.003, 9.945], [4.238, 4.657, 13.058], [6.803, 6.815, 9.434], [0.436, 9.901, 9.678], [4.365, 0.354, 10.542], [6.636, 10.456, 9.528], [10.75, 1.073, 9.94], [8.245, 4.7, 10.768], [10.244, 5.076, 10.632], [8.817, 1.721, 10.15], [2.261, 10.158, 10.608], [2.196, 3.838, 9.362], [6.574, 1.946, 11.11], [7.928, 8.752, 10.769], [2.856, 8.18, 10.248], [10.01, 8.579, 10.609], [6.212, 5.12, 12.429], [7.396, 6.592, 11.381], [2.379, 3.747, 13.336], [7.644, 10.981, 11.131], [5.024, 1.392, 12.12], [1.575, 1.159, 11.055], [9.606, 10.519, 11.29], [6.629, 0.006, 12.7], [1.039, 5.085, 11.461], [1.769, 3.16, 11.342], [9.423, 6.8, 11.483], [3.562, 6.009, 11.844], [5.486, 7.699, 11.616], [0.818, 8.851, 11.852], [1.806, 6.91, 11.518], [6.667, -0.732, 13.336], [1.146, 6.921, 14.046], [3.46, -0.533, 13.292], [0.735, 8.971, 12.815], [4.675, 7.109, 11.55], [6.834, 4.415, 12.675], [1.692, 4.136, 13.9], [7.558, 7.846, 13.815], [5.469, 2.572, 14.451], [4.393, 5.914, 15.213], [10.374, 3.061, 12.907], [5.49, 8.047, 12.529]], "held_atoms": [0, 1, 2, 3, 4, 5, 6, 7, 8, 9, 10, 11, 12, 13, 14, 15, 16, 17, 18, 19, 20, 21, 22, 23, 24, 25, 26, 27, 28, 29, 30, 31, 32, 33, 34, 35, 36, 37, 38, 39, 40, 41, 42, 43, 44, 45, 46, 47, 48], "kicked_atoms": [82, 101], "direction_of_the_kick": [0, 0, 1], "moves_of_over_0.2_Å_by_the_end_of_the_trial_at_21.46_eV": {"O 59": [1.87, 0.31, 8.79], "O 62": [0.17, -0.03, 0.22], "Hf 63": [0.17, 0.14, 0.37], "O 66": [0.17, -0.31, 0.07], "O 71": [0.13, 0.07, -0.26], "Hf 72": [0.18, -0.11, 0.03], "O 76": [0.14, -0.11, 0.23], "O 78": [0.09, 0.03, 0.22], "O 80": [0.64, -0.65, -0.04], "Hf 81": [-0.02, 0.22, -0.22], "Hf 82": [0.95, 0.42, 7.22], "O 83": [0.21, -0.08, 0.09], "O 85": [1.14, 1.14, 6.18], "O 86": [0.14, -0.16, 0.07], "O 89": [-0.03, -0.08, 0.41], "O 90": [0.14, 0.02, 0.21], "O 91": [0.2, 0.16, 0.22], "Hf 92": [-0.01, 0.01, 0.28], "H 93": [1.96, 1.52, 5.78], "Br 94": [-0.01, 0.15, 0.18], "Br 95": [1.59, 1.03, 3.43], "H 96": [-0.01, 0.33, 0.13], "H 97": [0.07, 0.51, -0.13], "H 98": [0.02, -0.04, -0.25], "H 99": [0.79, -1.29, 0.18], "Br 100": [0.22, 0.0, 0.1], "Br 101": [-0.56, -2.52, 6.6], "Br 102": [0.24, -0.18, 0.48], "Br 103": [0.64, -0.14, 0.01], "H 104": [0.07, 0.0, 0.22]}}, "notes_on_the_results": {"doubts": ["At 21.46 eV, HfBr₂O(OH) came clear with no moment, though it has an odd number of electrons when neutral. So it's probably an ion there, and the binding that remains, 1.58 eV (7% of the kick), includes the cost of making it neutral. As an ion, it may leave after a weaker kick."]}, "run_times": ["r²SCAN relaxation in VASP (105 atoms): 438 s on 32 vCPUs (AMD EPYC).", "single point in VASP (r²SCAN), 9 runs (99 to 105 atoms): 74 to 2,493 s each on 32 vCPUs (AMD EPYC, Intel Xeon).", "single points of a free atom or molecule in VASP, in several spin states (r²SCAN), 6 runs (2 to 6 atoms): 144 to 436 s each on 16 vCPUs (AMD EPYC, Intel Xeon).", "a leg of a r²SCAN trajectory in VASP, 23 runs (105 atoms): 722 to 4,940 s each on 32 vCPUs (AMD EPYC, Intel Xeon).", "single points in VASP (r²SCAN, r²SCAN+rVV10, PBEsol, RPBE), 2 runs (103 to 105 atoms): 165 to 603 s each on 32 vCPUs (AMD EPYC).", "single points of a free atom or molecule in VASP, in several spin states (r²SCAN, r²SCAN+rVV10, PBEsol, RPBE) (2 atoms): 176 s on 16 vCPUs (AMD EPYC).", "r²SCAN single point in VASP, with Bader's charges by critic2 (105 atoms): 132 s on 32 vCPUs (AMD EPYC).", "single points in VASP (r²SCAN, HSE06), 2 runs (103 to 105 atoms): 711 to 4,349 s each on 32 vCPUs (AMD EPYC).", "single points of a free atom or molecule in VASP, in several spin states (r²SCAN, HSE06) (2 atoms): 175 s on 16 vCPUs (AMD EPYC)."]}